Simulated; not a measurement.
{"formula": "SrCaS2", "space_group": "R-3m", "property": "Seebeck coefficient against doping and temperature", "of": {"carriers": "holes"}, "method": {"name": "Boltzmann equation at a constant relaxation time, on HSE06's bands with spin–orbit coupling, as our own script fitted them to its levels and r²SCAN's", "program": "The DFT code and BoltzTraP2 26.3.1", "known_error": "In our only tests with gaps over 1 eV in r²SCAN, on three oxides and TiCoSb, whose gaps reach 2.2 eV, it fell short of all 14 measured coefficients, typically by a third."}, "notes": ["BoltzTraP2 interpolated the bands from 226 k-points that symmetry leaves distinct, and misses further points near the edges by about 1 meV.", "Each mass is that of one parabolic band with as many holes and the same conductivity or Seebeck coefficient.", "The values without an axis are for grains of all orientations side by side.", "While one sign of carrier conducts, the coefficient depends on how the relaxation time changes with energy, and not on its length. The second set of values has scattering in proportion to the density of states, which in doped crystals missed measurements by more, nearly always falling short, and sometimes had the wrong sign.", "Doping only moves the Fermi level in the static crystal's bands, which is crude at 10²¹ per cm³. Phonon drag and polarons are left out, and whether the crystal can be so doped or so heated isn't calculated.", "The remaining notes are on the crystal's structure and ground state.", "The gap in r²SCAN+rVV10 is typically 20 to 30% too narrow, by our tests."], "caution": "Some of these results are doubtful; see the notes after them.", "structure": {"cell": {"a": 4.133, "c": 20.271}, "sites": [["Sr", "3a", 0, 0, 0], ["Ca", "3b", 0, 0, 0.5], ["S", "6c", 0, 0, 0.2455]], "relaxed_in": "r²SCAN+rVV10", "starting_structure": "a calculated one from the Alexandria database"}, "values": {"net_doping_per_cm3": [1e+18, 1e+19, 1e+20, 1e+21], "seebeck_coefficient_microvolt_per_K": {"300 K": [522, 327, 154, 60], "600 K": [641, 444, 256, 111], "900 K": [711, 513, 320, 151]}, "seebeck_coefficient_with_scattering_by_density_of_states_microvolt_per_K": {"300 K": [440, 250, 91, 30], "600 K": [554, 358, 175, 59], "900 K": [623, 425, 235, 86]}, "seebeck_coefficient_by_axis_microvolt_per_K": {"a": {"300 K": [524, 329, 155, 59], "600 K": [642, 445, 256, 110], "900 K": [712, 514, 320, 152]}, "c": {"300 K": [518, 323, 153, 60], "600 K": [639, 442, 255, 113], "900 K": [710, 512, 319, 150]}}, "conductivity_over_relaxation_time_1e18_per_ohm_m_s": {"300 K": [0.032, 0.31, 3.0, 26], "600 K": [0.028, 0.28, 2.8, 25], "900 K": [0.026, 0.26, 2.6, 24]}, "conductivity_over_relaxation_time_by_axis_1e18_per_ohm_m_s": {"a": {"300 K": [0.031, 0.31, 2.9, 26], "600 K": [0.028, 0.28, 2.7, 25], "900 K": [0.026, 0.26, 2.6, 24]}, "c": {"300 K": [0.033, 0.33, 3.0, 26], "600 K": [0.029, 0.29, 2.8, 25], "900 K": [0.027, 0.27, 2.6, 25]}}, "fermi_level_below_the_valence_band_top_eV": {"300 K": [-0.08, -0.02, 0.06, 0.22], "600 K": [-0.24, -0.12, 0.01, 0.21], "900 K": [-0.42, -0.24, -0.06, 0.18]}, "conductivity_mass_in_electron_masses": {"300 K": [0.89, 0.9, 0.95, 1.1], "600 K": [1.0, 1.0, 1.0, 1.1], "900 K": [1.1, 1.1, 1.1, 1.2]}, "seebeck_mass_in_electron_masses": {"300 K": [1.2, 1.3, 1.4, 2.0], "600 K": [1.6, 1.6, 1.7, 2.0], "900 K": [1.8, 1.8, 1.8, 2.1]}, "highest_power_factor_over_relaxation_time_1e10_W_per_m_K2_s": {"300 K": 9.3, "600 K": 31, "900 K": 56}, "doping_at_that_power_factor_per_cm3": {"300 K": 7e+20, "600 K": 1e+21, "900 K": 1e+21}, "seebeck_coefficient_at_that_power_factor_microvolt_per_K": {"300 K": 72, "600 K": 111, "900 K": 151}, "with_a_coefficient_of_at_least_100_microvolt_per_K": {"highest_power_factor_over_relaxation_time_1e10_W_per_m_K2_s": {"300 K": 8.4}, "doping_at_that_power_factor_per_cm3": {"300 K": 3e+20}, "seebeck_coefficient_at_that_power_factor_microvolt_per_K": {"300 K": 101}}, "gap_of_these_bands_eV": 3.35}, "ground_state": {"method": "r²SCAN+rVV10", "program": "dft", "energy_above_hull_meV_per_atom": 13, "magnetic_order": "none"}, "notes_on_the_results": {"notes": ["The bands are r²SCAN's, corrected by a fit to HSE06's own levels at 56 k-points. Near the edges the fit misses a point that is left out of it by about 2 meV, on average.", "The bands have a gap of 3.35 eV, against a gap of 2.78 eV in r²SCAN with spin–orbit coupling.", "Within 0.3 eV of their top, the valence bands have maxima at Γ (one valley), at Γ (one valley, 0.02 eV lower) and at Γ (one valley, 0.12 eV lower).", "The highest power factor is sought among the dopings of 10¹⁷ to 10²¹ per cm³ that give the coefficient the carriers' own sign, and leave the Fermi level within 0.5 eV of the gap. At 600 and 900 K it is still rising at one of those limits. At 300 K its coefficient is under 100 μV/K in size, so the carriers' own conduction of heat would leave a poor thermoelectric."]}, "run_times": {"this_property": ["r²SCAN single point, 2 runs (4 atoms): 5 s (108 k-points) and 8 s (392 k-points) on 4 vCPUs (AMD EPYC).", "r²SCAN single point with band energies, 2 runs (4 atoms, 108 k-points): 7 s (bands at 68 k-points) and 7 s (bands at 8 k-points) on 4 vCPUs (AMD EPYC).", "r²SCAN+SOC single point with band energies, 2 runs (4 atoms, 108 k-points): 10 s (bands at 8 k-points) and 22 s (bands at 48 k-points) on 4 vCPUs (Intel Xeon).", "r²SCAN+SOC single point with band energies, 2 runs (4 atoms, 108 k-points): 5 s (bands at 96 k-points) and 15 s (bands at 122 k-points) on 16 vCPUs.", "Gaussian-process model of a hybrid's correction to the bands, 3 runs: 1 to 2 s each on 4 vCPUs (AMD EPYC), summing to 4 s.", "HSE06+SOC single point with band energies, 2 runs (4 atoms, 49 k-points, light settings): 55 s (bands at 28 k-points) and 55 s (bands at 20 k-points) on 16 vCPUs (Intel Xeon).", "BoltzTraP2, band interpolation and Boltzmann transport (4 atoms, 6 bands, 226 irreducible k-points): 6 s on 4 vCPUs (AMD EPYC).", "BoltzTraP2, band interpolation and search for valleys (4 atoms, 6 bands, 226 irreducible k-points): 3 s on 4 vCPUs (AMD EPYC).", "Together these used 39 vCPU-minutes."]}}